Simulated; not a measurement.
{"formula": "Cs3TlF6", "space_group": "I4/mmm", "property": "band gap under pressure", "method": {"name": "r²SCAN, from cells of slightly less and more volume with the shape and atoms relaxed, at 0 K", "program": "dft", "known_error": "In our tests of r²SCAN on nine mostly stiff crystals without moments, the gap's dE/d ln V was on average 1.0 eV from the measured one and its dE/dP 7 meV per GPa, though a soft crystal's error per GPa can be many times that."}, "notes": ["The slopes leave out spin–orbit coupling, which can change them.", "The remaining notes are on the crystal's structure and ground state.", "A real form can lie above another if it is made at high pressure or temperature. DFT can also misrank two forms, as r²SCAN puts rutile above anatase, and hcp Co above bcc.", "The gap of a halide in r²SCAN is typically 25 to 35% too narrow, by our tests."], "caution": "Some of these results are doubtful; see the notes after them.", "values": {"gap_slope_with_pressure_meV_per_GPa": -80.6, "gap_slope_with_log_volume_eV": 1.72, "least_direct_gap_slope_with_log_volume_eV": -2.03, "hydrostatic_bulk_modulus_GPa": 21.3}, "structure": {"cell": {"a": 6.884, "c": 10.311}, "sites": [["Cs", "2a", 0, 0, 0], ["Cs", "4d", 0, 0.5, 0.25], ["Tl", "2b", 0, 0, 0.5], ["F", "4e", 0, 0, 0.2795], ["F", "8j", 0.1905, 0.5, 0]], "relaxed_in": "r²SCAN", "starting_structure": "a calculated one from the Materials Project"}, "ground_state": {"method": "r²SCAN", "program": "dft", "energy_above_hull_meV_per_atom": 66, "band_gap_eV": 3.92, "band_gap_with_spin_orbit_eV": 3.9, "magnetic_order": "none"}, "notes_on_the_results": {"notes": ["With 2% less and more volume (steps of 0.02 in ln V), and the shape and atoms relaxed, the pressure changes by +0.46 and −0.39 GPa, which is a bulk modulus of 21.3 GPa. Each 1% of volume changes a by 0.52% and c by −0.03%.", "The r²SCAN gap changes by −36 meV when squeezed and by +33 meV when stretched, so dE/d ln V is 1.72 eV and dE/dP is −80.6 meV per GPa.", "The least direct gap changes by +40 meV when squeezed and by −41 meV when stretched, so its dE/d ln V is −2.03 eV and its dE/dP is 95.4 meV per GPa.", "Its elastic constants didn't settle whether the structure is mechanically stable, and these results are for it with its symmetry kept.", "The remaining notes are on the crystal's structure and ground state.", "The crystal lies 66 meV per atom above another structure of this formula, one from OQMD in space group P2_1/c."]}, "run_times": {"this_property": ["r²SCAN relaxation in a fixed cell, 5 runs (10 atoms, 200 k-points): from 7 s (1 step) to 11 s (4 steps) on 16 vCPUs (AMD EPYC), summing to 46 s.", "r²SCAN single point with band energies, 3 runs (10 atoms, 75 k-points, bands at 34 k-points): 11 s each on 4 vCPUs (AMD EPYC), summing to 33 s.", "Together these used 14 vCPU-minutes."]}}